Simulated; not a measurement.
{"formula": "NiRh5Pt4", "space_group": "P4/mmm", "property": "electric field gradients and quadrupole couplings", "method": {"name": "r²SCAN", "program": "our DFT code", "known_error": "These runs use our DFT code's usual PAW data, as the ground state did."}, "notes": ["The gradients are for atoms at rest. Vzz is the tensor's principal value of largest size. A coupling is the size of eQVzz/h, for the isotope's tabulated quadrupole moment Q (Stone, IAEA, INDC(NDS)-0833, 2021). A site's number counts its element's sites in the structure's order.", "Spin–orbit coupling is left out, which can move the gradients at and beside Pt. In our tests it moved some heavy elements' by next to nothing, and Bi's in Bi₂Se₃ by over half.", "The gradients are those of the magnetic state, whose order, uneven filling of the orbitals or slight distortion can give a site a gradient or an asymmetry that the structure's symmetry forbids. Where it makes a site's atoms differ, the largest is given. An NQR line leaves out the hyperfine field of that order, which would split it.", "The remaining notes are on the crystal's structure and ground state.", "r²SCAN can give a metal moments that are too large, or that the real one lacks, and can choose the wrong order."], "caution": "Some of these results are doubtful; see the notes after them.", "values": {"sites": {"Ni": {"Vzz_1e21_V_per_m2": 0.4, "asymmetry": 0.0, "isotope": "61Ni", "quadrupole_coupling_size_MHz": 1.57, "highest_NQR_line_MHz": 0.787}, "Rh1": {"Vzz_1e21_V_per_m2": null}, "Rh2": {"Vzz_1e21_V_per_m2": -0.51, "asymmetry": 0.0}, "Rh3": {"Vzz_1e21_V_per_m2": -0.25, "asymmetry": 0.0}, "Pt1": {"Vzz_1e21_V_per_m2": 1.02, "asymmetry": 0.0, "Vzz_axis": "along c"}, "Pt2": {"Vzz_1e21_V_per_m2": 0.69, "asymmetry": 0.0, "Vzz_axis": "along c"}}}, "structure": {"cell": {"a": 2.726, "c": 18.984}, "sites": [["Ni", "1a", 0, 0, 0], ["Rh", "1d", 0.5, 0.5, 0.5], ["Rh", "2h", 0.5, 0.5, 0.0885], ["Rh", "2h", 0.5, 0.5, 0.2945], ["Pt", "2g", 0, 0, 0.1922], ["Pt", "2g", 0, 0, 0.3973]], "relaxed_in": "r²SCAN", "starting_structure": "a calculated one from the Alexandria database"}, "ground_state": {"method": "r²SCAN", "program": "our DFT code", "energy_above_hull_meV_per_atom": 44, "magnetic_order": "ferrimagnetic", "kind_of_order_is_decided_in_this_method": false}, "notes_on_the_results": {"notes": ["In 10²¹ V/m², Vzz comes out as −0.11 (asymmetry 0.00) at Rh1. That isn't given as a value, since it changes much with the k-points.", "At Pt2, a coarser mesh of k-points changes the gradient by 22%.", "By Löwdin's projections in our DFT code, Pt1's d orbitals hold 8.87 electrons, and dxy + dx²−y² − (dxz + dyz)/2 − dz² is −0.02, with z along the axis of Vzz; Pt2's d orbitals hold 8.86 electrons, and dxy + dx²−y² − (dxz + dyz)/2 − dz² is −0.02, with z along the axis of Vzz. These counts move charge from anions to cations, so they compare only between sites with like neighbours, and to about 0.03 electron. A positive imbalance makes Vzz more positive, but uneven p orbitals, which aren't counted, often outweigh it.", "The gradient at Pt1 and Pt2 is what is left of large parts that cancel.", "The gradient at Ni is less sure than the known error says. In our repeats of gradients over 0.3 × 10²¹ V/m² that passed our other checks, our DFT code's and VASP's sizes differed by over a quarter at 17 of 48 sites of Ni, against 4% of the sites of most other elements.", "At Ni, Rh2 and Rh3, a coarser mesh of k-points may change the gradient by up to a quarter, or by 0.04 × 10²¹ V/m² where it is small.", "We haven't compared a gradient at Pt1 and Pt2 with measurement, so the known error doesn't cover it.", "The remaining notes are on the crystal's structure and ground state.", "The magnetic order is undecided, since the lowest states are too close to rank with confidence."]}, "run_times": {"this_property": ["Our DFT code, r²SCAN single point with electric field gradients (10 atoms, 2,646 k-points, spin-polarised): 5.1 min on 16 vCPUs (Intel Xeon).", "Our DFT code, r²SCAN single point with electric field gradients on a coarser k-mesh as a check (10 atoms, 1,296 k-points, spin-polarised): 3.4 min on 4 vCPUs (Intel Xeon).", "Our DFT code, r²SCAN single point (10 atoms, 676 k-points, spin-polarised): 42 s on 16 vCPUs (AMD EPYC).", "Together these used 1.8 vCPU-hours."]}}